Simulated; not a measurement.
{"formula": "Cs2Ce2CrSe6", "space_group": "C2/m", "property": "orbital make-up of the electronic states", "method": {"name": "r²SCAN+rVV10, with Löwdin's projections of the states", "program": "our DFT code", "known_error": "In our tests on 61 crystals, our DFT code and VASP agreed within 0.05 eV on a centre and 1 point on a share nine times in ten, but another choice of orbitals often changes a share by 10 to 60% of itself, and typically moves a centre by 0.1 eV, or by 0.3 for an early metal's d and 0.7 for a metal's p."}, "notes": ["Our DFT code projects the states on free atoms' orbitals, made orthogonal by Löwdin's method, and our own script averages over energy, so counts and shares are approximate.", "A shell's centre is the mean energy of the middle 80% of its filled states, over all its element's atoms, and its marks are the means around their 10% and 90% points. Its count includes its share of the bonds, so a formally empty shell has one too.", "Energies are from the Fermi level, and states are counted down to −12 eV, or −17 for Cs 5p, Ce 5d, Cr 3d and Se 4p. A shell may have gaps between its marks, so its centre is a mean and needn't be a level. Weight in a distant band can pull a mark far out, and the centre too.", "Densities of states are of both spins, and are converged to about 5%, except beside narrow peaks and in dips. Those at the Fermi level are averaged over about 0.1 eV, so beside a steep edge they take in its tail.", "The empty d shell of Cs isn't projected on, though those of Ca, Sr and Ba are. So the other atoms' figures take in part of that weight, and can read up to about a fifth higher than they would beside one of those three.", "Most metals' empty p shells aren't projected on, so their neighbours' counts and shares take in part of that weight.", "The d shell of Ce is wide enough to take in part of the neighbours' states, so its weight in the filled states and at the Fermi level can be too high.", "These states are calculated without spin–orbit coupling, which would split Ce 4f, Cs 5p and Se 4p.", "The remaining notes are on the crystal's structure and ground state.", "r²SCAN leaves the 4f electron of trivalent Ce at the Fermi level, which can make an insulator a metal. A partly filled 4f shell has several states in r²SCAN, and a calculation can end in one that is up to 0.1 eV per atom above the lowest.", "Without a U, r²SCAN+rVV10 can turn an insulating sulfide or selenide with moments into a metal, as r²SCAN did GaV₄S₈ in our tests, though most such metals had no gap in HSE06 either.", "r²SCAN+rVV10 can give a metal moments that are too large, or that the real one lacks, and can choose the wrong order."], "caution": "The crystal's structure or ground state is in some doubt; see the notes after the results.", "structure": {"cell": {"a": 7.13, "b": 12.173, "c": 8.812, "beta": 106.58}, "sites": [["Cs", "4g", 0, 0.1738, 0], ["Ce", "4h", 0, 0.3327, 0.5], ["Cr", "2c", 0, 0, 0.5], ["Se", "4i", 0.2386, 0, 0.3225], ["Se", "8j", 0.2171, 0.1509, 0.6803]], "relaxed_in": "r²SCAN+rVV10", "starting_structure": "a calculated one from the Alexandria database"}, "values": {"filled_shells": {"Cs 5p": {"electrons_per_atom": 6.0, "centre_eV": -8.99, "lower_mark_eV": -9.4, "upper_mark_eV": -8.7}, "Ce 5d": {"electrons_per_atom": 2.0, "centre_eV": null, "lower_mark_eV": null, "upper_mark_eV": -1.6}, "Ce 4f": {"electrons_per_atom": 1.1, "centre_eV": -0.68, "lower_mark_eV": -1.9, "upper_mark_eV": 0.0}, "Cr 3d": {"electrons_per_atom": 4.6, "centre_eV": -2.34, "lower_mark_eV": -3.7, "upper_mark_eV": -1.1}, "Se 4p": {"electrons_per_atom": 4.7, "centre_eV": -2.26, "lower_mark_eV": -3.6, "upper_mark_eV": -1.2}}, "states_at_the_fermi_level_per_eV_per_atom": 0.96, "mean_states_per_eV_per_atom_in_ranges_from_the_fermi_level": {"−1.5 to 0 eV": 0.68, "−0.3 to 0 eV": 0.3, "0 to 0.3 eV": 0.3, "0 to 1.5 eV": 1.54}, "shares_at_the_fermi_level_percent": {"Ce 4f": 100}, "states_at_the_fermi_level_per_eV_per_atom_of_its_element": {"Ce 5d": 0.007, "Ce 4f": 5.27, "Cr 3d": 0.002, "Se 4p": 0.003}}, "ground_state": {"method": "r²SCAN+rVV10", "program": "our DFT code", "energy_above_hull_meV_per_atom": 82, "magnetic_order": "ferromagnetic", "kind_of_order_is_decided_in_this_method": false}, "notes_on_the_results": {"notes": ["Part of Ce 5d lies far down, among the s bands, which pull its lower mark down to −11.9 eV, and can pull its centre too, which comes out at −3.53 eV, so neither is given as a value.", "Within 1.5 eV of the Fermi level the density of states, per eV and atom and averaged over about 0.1 eV, is highest (5.21) at +1.20 eV. It stays above half of that from +1.07 to +1.38 eV. Unaveraged, it is under 0.002, as in a gap or a very light band, from about −0.82 to −0.07 eV.", "The remaining notes are on the crystal's structure and ground state.", "The magnetic order is undecided, since the lowest states are too close to rank with confidence.", "The ground state's Fermi level lies less than 0.1 eV above a gap of about 0.8 eV, with 1 electron between them for every 11 atoms, and less than 0.1 eV below a gap of about 0.6 eV, with 1 hole between them for every 11 atoms."]}, "run_times": {"this_property": ["Our DFT code, r²SCAN+rVV10 single point with density of states (11 atoms, 180 k-points, 968-point k-mesh for the density of states, spin-polarised): 83 s on 16 vCPUs (AMD EPYC)."]}}